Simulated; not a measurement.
{"formula": "Y5Ir2O12", "space_group": "C2/m", "property": "pair of antisites", "of": {"defect": "Ir and Y on each other's sites", "charge": 0}, "method": {"name": "r²SCAN supercell, relaxed in a fixed cell", "program": "dft", "known_error": "It wasn't checked against measurement; in our tests larger cells changed it by up to 0.52 eV, and may change it by more where the two atoms aren't neighbours or leave their sites."}, "notes": ["Those differ slightly, which adds to the error of any difference between the runs, and can by itself fail a check.", "Two nearby atoms of unlike elements, from among Ir and Y, were exchanged in an antiferromagnetic supercell of 114 atoms that repeats every 11.1 Å, and all atoms were relaxed in the fixed cell.", "Only the neutral defect was calculated, though in a crystal with a gap a charged one may cost less.", "An element's sites are numbered in the order in which the structure lists them.", "The values leave out spin–orbit coupling.", "The remaining notes are on the crystal's structure and ground state.", "The magnetic orders were compared without spin–orbit coupling, which is strong on Ir, and can change which is lowest.", "r²SCAN can choose the wrong magnetic order, or give one to a crystal that really has none."], "caution": "The crystal's structure or ground state is in some doubt; see the notes after the results.", "structure": {"cell": {"a": 12.3, "b": 5.955, "c": 7.185, "beta": 107.09}, "sites": [["Y", "2a", 0, 0, 0], ["Y", "4i", 0.3008, 0, 0.1388], ["Y", "4i", 0.3073, 0, 0.6694], ["Ir", "4h", 0, 0.2477, 0.5], ["O", "4i", 0.0001, 0, 0.32], ["O", "4i", 0.4999, 0, 0.6863], ["O", "8j", 0.152, 0.2492, 0.0735], ["O", "8j", 0.1656, 0.2655, 0.5844]], "relaxed_in": "r²SCAN", "starting_structure": "a calculated one from the Alexandria database"}, "values": {"energy_to_exchange_two_nearby_atoms_eV": 2.73}, "ground_state": {"method": "r²SCAN", "program": "dft", "energy_above_hull_meV_per_atom": 9, "magnetic_order": "antiferromagnetic"}, "notes_on_the_results": {"notes": ["The cheapest pair is Ir–Y1 (3.88 Å), whose exchange takes 2.73 eV.", "The mean distance to the atoms that were nearest to each site goes from 1.97 to 2.21 Å with Y on Ir's site (6 O) and from 2.32 to 2.05 Å with Ir on Y1's site (6 O). The distances that shorten by 0.4 Å or more, to under 3.6 Å, are 3 O–O from 3.27 to 2.84 Å and 2 O–O from 3.57 to 3.09 Å.", "The exchanged atoms' moments: Ir +0.7 μB, against −0.6 on its own site. Each is counted in a sphere whose size follows the atom's shortest bond, so part of a change can come from that. It has a net moment of 1.98 μB. The crystal's gap in r²SCAN is 0.25 eV, and the swap leaves 1.0 empty states in it, about 0.1 eV above the valence band.", "A learned potential (PET-OMat) gave DFT its first guesses, and found no other low minimum by pushing the atoms around this pair, leaving aside any in which it goes back. Also relaxed: Ir–Y2 (3.36 Å), 0.74 eV higher; Ir–Y3 (3.32 Å), 0.79 eV higher.", "The remaining notes are on the crystal's structure and ground state.", "The ground state's band edges weren't searched for again with spin–orbit coupling, so its gap with that may be too wide.", "Without a U, the gap in r²SCAN of a compound with moments on an open d shell can be several times too narrow."]}, "run_times": {"this_property": ["The learned potential PET-OMat, relaxations of a supercell with an antisite pair (114 atoms, 3 defect positions): 86 s on 16 vCPUs (AMD EPYC).", "r²SCAN relaxation in a fixed cell, 5 runs (114 atoms, 8 k-points, spin-polarised): from 1.9 min (6 steps) to 8.5 min (12 steps) on 16 vCPUs, summing to 25 min.", "r²SCAN single point, 8 runs (114 atoms, spin-polarised): from 75 s (8 k-points) to 12 min (36 k-points) on 16 vCPUs, summing to 26 min.", "r²SCAN single point (38 atoms, 24 k-points, spin-polarised): 72 s on 4 vCPUs (AMD EPYC).", "r²SCAN single point (38 atoms, 108 k-points, spin-polarised): 67 s on 16 vCPUs (AMD EPYC).", "r²SCAN single point, 2 runs (114 atoms, 8 k-points, spin-polarised): 4.1 to 4.5 min each on 16 vCPUs (AMD EPYC).", "Together these used 17 vCPU-hours.", "Its runs, timed or not, include those on the perfect crystal."]}}